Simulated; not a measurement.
{"formula": "CoVO3", "space_group": "P-1", "property": "band gap and magnetic moments under pressure", "method": {"name": "r²SCAN+U (U = 2.3 eV on Co and 1 eV on V), from cells of slightly less and more volume with the shape and atoms relaxed, at 0 K", "program": "dft", "known_error": "In our tests of r²SCAN on nine mostly stiff crystals without moments, the gap's dE/d ln V was on average 1.0 eV from the measured one and its dE/dP 7 meV per GPa, though a soft crystal's error per GPa can be many times that, and those tests say nothing of a magnet's slopes."}, "notes": ["The remaining notes are on the crystal's structure and ground state.", "In our tests on oxides, the gap in r²SCAN with a U missed measured ones by 0.5 eV on average, and was about as often too wide as too narrow.", "r²SCAN+U can choose the wrong magnetic order, or give one to a crystal that really has none."], "values": {"gap_slope_with_pressure_meV_per_GPa": -10.0, "gap_slope_with_log_volume_eV": 1.82, "least_direct_gap_slope_with_log_volume_eV": 2.04, "log_moment_slope_with_log_volume": 0.2, "hydrostatic_bulk_modulus_GPa": 183}, "structure": {"cell": {"a": 4.921, "b": 5.04, "c": 5.415, "alpha": 62.44, "beta": 89.76, "gamma": 61.57}, "sites": [["Co", "2i", 0.1501, 0.2126, 0.4295], ["V", "2i", 0.3553, 0.7841, 0.0524], ["O", "2i", 0.0738, 0.7111, 0.2341], ["O", "2i", 0.2696, 0.6685, 0.7652], ["O", "2i", 0.4648, 0.9857, 0.2386]], "relaxed_in": "r²SCAN+U (U = 2.3 eV on Co and 1 eV on V)", "starting_structure": "a calculated one from the Materials Project"}, "ground_state": {"method": "r²SCAN+U", "program": "dft", "energy_above_hull_meV_per_atom": 15, "band_gap_eV": 1.35, "magnetic_order": "antiferromagnetic"}, "notes_on_the_results": {"notes": ["With 2% less and more volume (steps of 0.02 in ln V), and the shape and atoms relaxed, in the same magnetic order, the pressure changes by +3.85 and −3.46 GPa, which is a bulk modulus of 183 GPa. Each 1% of volume changes a by 0.21%, b by 0.33% and c by 0.36%, and the angles too.", "The r²SCAN+U gap changes by −37 meV when squeezed and by +36 meV when stretched, so dE/d ln V is 1.82 eV and dE/dP is −10.0 meV per GPa.", "The least direct gap changes by −41 meV when squeezed and by +41 meV when stretched, so its dE/d ln V is 2.04 eV and its dE/dP is −11.1 meV per GPa.", "The integral of the spin density's size, which is 0.79 μB per atom, changes by −0.41% when squeezed and by +0.40% when stretched, so d ln m/d ln V is 0.20.", "The remaining notes are on the crystal's structure and ground state.", "The crystal's relaxation began in space group P1 with 10 atoms in the primitive cell, and ended within 0.03 Å of the higher symmetry of space group P-1."]}, "run_times": {"this_property": ["r²SCAN+U relaxation in a fixed cell, 9 runs (20 atoms, 224 k-points, spin-polarised): from 42 s (1 step) to 5.0 min (7 steps) on 16 vCPUs, summing to 22 min.", "r²SCAN+U single point with band energies, 3 runs (20 atoms, 224 k-points, bands at 93 k-points, spin-polarised): 50 to 77 s each on 16 vCPUs (Intel Xeon), summing to 3.0 min.", "Together these used 6.6 vCPU-hours."]}}